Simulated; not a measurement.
{"formula": "La2H4S", "space_group": "R-3m", "property": "spin–orbit splittings at the band edges", "method": {"name": "r²SCAN with spin–orbit coupling", "program": "dft", "known_error": "In our tests on 11 semiconductors with no atom heavier than tellurium, r²SCAN's split-off energies were typically 5% under the measured ones (in Carrier and Wei, arXiv:cond-mat/0403409), while its gaps are usually too narrow, and its spin splittings have had only one test against measurement (Sakano et al., arXiv:1205.3005)."}, "notes": ["The bands, and so the gap, were made self-consistent with spin–orbit coupling, with no atom moved.", "The crystal has an inversion, which with time reversal keeps every level twofold, so no band's spins are split.", "The remaining notes are on the crystal's structure and ground state.", "The gap in r²SCAN is typically 20 to 30% too narrow, by our tests."], "values": {"r²SCAN_gap_without_the_coupling_eV": 2.43, "r²SCAN_gap_with_the_coupling_eV": 2.43, "valence_top_at": "Γ", "conduction_bottom_at": "Γ", "valence_spin_splitting_meV": 0, "valence_spin_splitting_coefficient_α_eV_Å": 0, "conduction_spin_splitting_meV": 0, "conduction_spin_splitting_coefficient_α_eV_Å": 0}, "structure": {"cell": {"a": 4.017, "c": 22.106}, "sites": [["La", "6c", 0, 0, 0.2457], ["H", "6c", 0, 0, 0.1359], ["H", "6c", 0, 0, 0.431], ["S", "3a", 0, 0, 0]], "relaxed_in": "r²SCAN", "starting_structure": "a calculated one from the Alexandria database"}, "ground_state": {"method": "r²SCAN", "program": "dft", "energy_above_hull_meV_per_atom": 0, "magnetic_order": "none"}, "notes_on_the_results": {"notes": ["Without the coupling, neither edge is a threefold level that lies clear of the other bands, so no split-off energy is given."]}, "run_times": {"this_property": ["r²SCAN+SOC single point with band energies (7 atoms, 100 k-points, with a search for the band edges over many further k-points): 4 s on 16 vCPUs (AMD EPYC)."]}}